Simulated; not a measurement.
{"case": "Te in place of Si at the interface of NiSi₂(110) on Si(110)", "method": "The results below are calculated by density functional theory, and not measured. Each follows the name of its functional. The learned potential PET-MAD relaxed 172 starting structures. From its lowest, undistorted sites and displacements of the best, r²SCAN in our DFT code (PAW, 500 eV, Gaussian smearing of 0.1 eV) relaxed 19 to 0.02 eV/Å on a shifted 3×3 k-mesh, and gave the listed sites' values on 6×5. The slab has a dipole correction. Its two ends are held, at the distance that PET-MAD's relaxation or else the clean cell gave, unless r²SCAN's stress across it was over 0.3 GPa and so reset that. HSE06, also in our DFT code, ran on the whole cell at r²SCAN's structures. Its value is its difference from r²SCAN on 4×3, added to r²SCAN's. Taking that on 3×3 instead moves the energies and shifts that are given by up to 0.01 eV. For 5 of HSE06's sites our DFT code warned that a state with a gap or unpaired electrons might lie lower, which wasn't pursued. Band edges are the bulk crystal's in the same functional, placed in the cell by the potential at its atoms. For the lower density, only each region's lowest site, and any undistorted rival of a distorted one, were relaxed again by r²SCAN in a wider cell, with spin where they had it and values on 3×3. The meshes leave a change of under about 0.03 eV between the densities unresolved. A site has spin only where a moment is given. Nothing has spin–orbit coupling.", "check_against_measurements": "This method failed its check against measurements: r²SCAN missed 14 segregation and partition energies at silicides and germanides by 0.46 eV (root mean square), against 0.28 eV for guessing zero, though nearly all of those rest on one study each and about half weren't at equilibrium. Its shifts at the lowest site missed 22 measured changes in the effective barrier, mostly at unknown densities of dopant, by 0.26 eV, against 0.29 eV for guessing no change, and had the right sign for only 11 of the 15 that were 0.1 eV or more. No measurement tested the segregation energy from the semiconductor's interior, which site is lowest, the barriers themselves, or any value in HSE06 or at the lower density.", "numerical_checks": "In 24 cases at contacts, r²SCAN single points in VASP came within 0.08 eV of our DFT code's for one segregation energy each and any shift, and a finer k-mesh moved those by up to 0.04 eV. A longer search found no lower site for that energy but for a form of Se in Si that only a dense sheet can take. A slab thinner by a fifth moved four dopants' energies at one contact by up to 0.07 eV from the semiconductor's interior and 0.13 eV from the metal's.", "limits": "This is one ordered interface at 0 K, with one dopant atom in each cell. It has no steps, dislocations, vacancies, clusters or second phases, which can dominate a real sample, and nothing tests whether so much of the dopant would dissolve.", "interface": "Calculated figures here are r²SCAN's, unless another method is named. NiSi₂ (fluorite type, space group Fm-3m, with a = 5.39 Å before straining) is laid with its (110) face on Si(110), and its [0 0 1] direction along the semiconductor's [0 0 1]. The semiconductor has r²SCAN's own lattice, and the contact is strained to fit it, by +1.1% both along that direction and across it. That leaves it under a mean tension of 2.0 GPa, which a relaxed film lacks. That stress lowers a dopant's energy inside the contact by about 0.06 eV for each 5 Å³ that it adds, and does the opposite for one that shrinks the crystal. The Si ends in a plane of 6 Si. The next plane has 6 Si and 3 Ni, and the one over it 6 Si and 3 Ni. The bonds from the semiconductor to the contact, up to 1.2 times the sum of the covalent radii, are 6 Si–Si of 2.37 to 2.61 Å and 3 Si–Ni of 2.37 Å. The slab has 29 Å of the semiconductor under 15 Å of the contact. The contact's far face is held on the strained crystal's sites, and is bare. Hydrogen closes every bond of the semiconductor's far face. The learned potential PET-MAD searched over where each crystal ends and how the two lie, with single atoms of Ni and Si added or removed, and r²SCAN relaxed 10 of its lowest structures. The lowest of those was taken. Short anneals with that potential then found no lower arrangement of the same atoms. The search may have missed a lower structure, and kept only abrupt ones, so any mixing or further reaction of the two crystals is left out. The structure wasn't compared with a measured one.", "definitions": "The segregation energy is that of the cell with Te on the lowest site found at the interface, less that with it on the lowest found in one side's interior, both in place of Si. It is negative where the dopant prefers the interface, which reaches from about 5.1 Å under the boundary to 3.8 Å over it. The boundary is the height at which Si, below, meets NiSi₂. The energies in sites count from that lowest site at the interface. Every cell is neutral and has one dopant, so in an interior too the dopants form a sheet. Its carriers can pass to the other side, 1 to 2 nm away, so that reference isn't a bulk crystal's at a set Fermi level. The shift is the doped cell's barrier for electrons less the clean cell's, from the electrostatic potential at the deep atoms of each side, so that it includes any band bending in the first 1 to 2 nm. The barrier for holes changes by as much the other way. A barrier lies between the Fermi level and a band edge of bulk Si, and is negative where the Fermi level is in that band. Te was also tried in place of Ni or as an interstitial, with DFT only where the potential put that near the lowest. Sites that replace different atoms are compared at the chemical potentials that the crystals Si and NiSi₂ set.", "warnings": ["Some of these results are doubtful; see the notes after them."], "dopant_density_in_1e14_per_cm2": 1.59, "segregation_energy_eV": {"from the interior of Si": {"r2SCAN": -1.14, "HSE06": -1.36}, "from the interior of NiSi₂": {"r2SCAN": -1.68, "HSE06": -1.55}}, "electron_barrier_shift_eV": {"r2SCAN": -0.14, "HSE06": -0.18}, "lowest_site_at_the_interface": {"relaxed_in": "r2SCAN", "place": "the first atomic layer of Si", "sort": "in place of Si", "height_over_the_boundary_A": -1.2, "neighbours": "3 Si at 2.56 to 2.68 Å and 1 Ni at 2.60 Å", "replaces_atom": 90}, "partition_energy_eV": {"inside NiSi₂ less inside Si": {"r2SCAN": 0.53, "HSE06": 0.19}}, "barriers_eV": {"r2SCAN": {"clean": {"for electrons": 0.33, "for holes": 0.45}, "doped": {"for electrons": 0.19, "for holes": 0.59}}, "HSE06": {"clean": {"for electrons": 0.46, "for holes": 0.69}, "doped": {"for electrons": 0.28, "for holes": 0.87}}}, "at_a_lower_density_in_r2SCAN": {"dopant_density_in_1e14_per_cm2": 0.8, "segregation_energy_eV": {"from the interior of Si": -1.09, "from the interior of NiSi₂": -1.61}, "electron_barrier_shift_eV": -0.09, "neighbours_at_the_interface": "3 Si at 2.55 to 2.68 Å and 1 Ni at 2.60 Å"}, "sites": [{"relaxed_in": "r2SCAN", "place": "the interior of Si", "sort": "in place of Si", "height_over_the_boundary_A": -16.4, "neighbours": "4 Si at 2.65 to 2.67 Å", "replaces_atom": 45, "counts_as_the_interface": false, "energy_eV": {"r2SCAN": 1.14, "HSE06": 1.36}, "raises_the_upper_ends_levels_against_the_lowers_by_eV": {"r2SCAN": 0.36}}, {"relaxed_in": "r2SCAN", "place": "the fifth atomic layer of Si", "sort": "in place of Si", "height_over_the_boundary_A": -8.7, "neighbours": "4 Si at 2.64 to 2.68 Å", "replaces_atom": 54, "counts_as_the_interface": false, "energy_eV": {"r2SCAN": 1.04}, "raises_the_upper_ends_levels_against_the_lowers_by_eV": {"r2SCAN": 0.29}}, {"relaxed_in": "r2SCAN", "place": "the third atomic layer of Si", "sort": "in place of Si", "height_over_the_boundary_A": -4.8, "neighbours": "4 Si at 2.64 to 2.69 Å", "replaces_atom": 86, "counts_as_the_interface": true, "energy_eV": {"r2SCAN": 0.84, "HSE06": 0.99}, "electron_barrier_shift_eV": {"r2SCAN": -0.28, "HSE06": -0.4}}, {"relaxed_in": "r2SCAN", "place": "the second atomic layer of Si", "sort": "in place of Si", "height_over_the_boundary_A": -3.0, "neighbours": "4 Si at 2.59 to 2.87 Å", "replaces_atom": 88, "counts_as_the_interface": true, "energy_eV": {"r2SCAN": 0.15, "HSE06": 0.18}, "electron_barrier_shift_eV": {"r2SCAN": -0.3, "HSE06": -0.42}}, {"relaxed_in": "r2SCAN", "place": "the first atomic layer of Si", "sort": "in place of Si", "height_over_the_boundary_A": -1.2, "neighbours": "5 Si at 2.61 to 2.86 Å", "replaces_atom": 89, "counts_as_the_interface": true, "energy_eV": {"r2SCAN": 0.34}, "electron_barrier_shift_eV": {"r2SCAN": -0.15}}, {"relaxed_in": "r2SCAN", "place": "the first atomic layer of Si", "sort": "in place of Si", "height_over_the_boundary_A": -1.2, "neighbours": "3 Si at 2.56 to 2.68 Å and 1 Ni at 2.60 Å", "replaces_atom": 90, "counts_as_the_interface": true, "energy_eV": {"r2SCAN": 0.0, "HSE06": 0.0}, "electron_barrier_shift_eV": {"r2SCAN": -0.14, "HSE06": -0.18}}, {"relaxed_in": "r2SCAN", "place": "the first atomic layer of NiSi₂", "sort": "in place of Si", "height_over_the_boundary_A": 0.5, "neighbours": "3 Ni at 2.54 to 2.67 Å and 2 Si at 2.60 to 2.84 Å", "replaces_atom": 91, "moved_off_that_site_A": 0.4, "counts_as_the_interface": true, "energy_eV": {"r2SCAN": 0.15}, "electron_barrier_shift_eV": {"r2SCAN": -0.01}}, {"relaxed_in": "r2SCAN", "place": "the interior of NiSi₂", "sort": "in place of Si", "height_over_the_boundary_A": 10.4, "neighbours": "4 Ni at 2.48 to 2.49 Å and 1 Si at 2.83 Å", "replaces_atom": 137, "counts_as_the_interface": false, "energy_eV": {"r2SCAN": 1.68, "HSE06": 1.55}}], "change_in_an_electrons_potential_energy": {"about": "In r²SCAN, with the dopant on that lowest site: the median over the other atoms in slices of 4 Å, against the deep atoms of Si.", "height_over_the_boundary_A": [-29, -25, -21, -17, -14, -10, -6, -2, 2, 6, 9, 13, 16], "eV": [0.0, 0.0, 0.0, 0.0, 0.0, -0.01, -0.02, -0.05, 0.12, 0.14, 0.14, 0.14, 0.14]}, "structures": {"about": "Cartesian positions in Å, both relaxed in r²SCAN. The doped one has the lowest site at the interface, and began from PET-MAD's relaxed structure. Atoms count from 1.", "cell": [[3.8496, 5.4442, 0.0], [-7.6993, 5.4442, 0.0], [0.0, 0.0, 60.1069]], "boundary_z": 37.58, "held_atoms": [1, 2, 3, 4, 13, 14, 15, 16, 25, 26, 27, 28, 37, 38, 39, 40, 41, 42, 142, 143, 144, 145, 146, 147, 160, 161, 162, 163, 164, 165, 178, 179, 180, 181, 182, 183], "clean": ["Si -1.930 8.170 7.656", "Si -3.856 4.066 7.655", "Si -3.855 5.438 9.564", "Si -1.930 6.798 9.565", "Si -1.926 8.160 11.488", "Si -3.850 4.078 11.488", "Si -3.847 5.438 13.412", "Si -1.922 6.801 13.412", "Si -1.918 8.161 15.338", "Si -3.843 4.079 15.338", "Si -3.839 5.440 17.263", "Si -1.914 6.802 17.264", "Si 1.919 2.726 7.656", "Si -3.855 9.510 7.656", "Si 3.844 5.438 9.565", "Si -5.780 6.798 9.564", "Si 1.924 2.716 11.488", "Si -3.850 9.522 11.488", "Si 3.852 5.438 13.412", "Si -5.771 6.801 13.412", "Si 1.932 2.717 15.338", "Si -3.843 9.523 15.338", "Si 3.860 5.440 17.263", "Si -5.764 6.802 17.264", "Si -1.930 2.726 7.655", "Si -0.006 4.066 7.656", "Si -0.006 5.438 9.565", "Si 1.919 6.797 9.564", "Si -1.926 2.715 11.487", "Si -0.001 4.077 11.488", "Si 0.003 5.438 13.412", "Si 1.928 6.801 13.412", "Si -1.918 2.717 15.337", "Si 0.007 4.079 15.338", "Si 0.011 5.440 17.263", "Si 1.936 6.802 17.263", "H -1.930 7.302 6.440", "H -3.857 4.933 6.439", "H -5.780 7.303 6.439", "H -3.855 10.377 6.439", "H -1.929 1.858 6.439", "H -0.006 4.934 6.439", "Si -1.910 8.162 19.189", "Si -3.835 4.080 19.189", "Si -3.831 5.441 21.114", "Si -1.906 6.803 21.115", "Si -1.902 8.164 23.040", "Si -3.827 4.082 23.039", "Si -3.823 5.442 24.963", "Si -1.898 6.805 24.966", "Si -1.895 8.165 26.892", "Si -3.819 4.083 26.888", "Si -3.815 5.444 28.812", "Si -1.890 6.806 28.819", "Si -1.886 8.167 30.746", "Si -3.811 4.084 30.735", "Si 1.939 2.718 19.189", "Si -3.835 9.525 19.189", "Si 3.868 5.441 21.114", "Si -5.756 6.803 21.115", "Si 1.947 2.720 23.040", "Si -3.827 9.526 23.039", "Si 3.876 5.442 24.964", "Si -5.748 6.805 24.966", "Si 1.955 2.721 26.892", "Si -3.819 9.527 26.888", "Si 3.884 5.444 28.812", "Si -5.740 6.806 28.819", "Si 1.963 2.723 30.746", "Si -3.811 9.528 30.735", "Si -1.910 2.718 19.189", "Si 0.015 4.080 19.189", "Si 0.019 5.441 21.114", "Si 1.944 6.803 21.115", "Si -1.902 2.720 23.040", "Si 0.023 4.082 23.039", "Si 0.026 5.442 24.964", "Si 1.951 6.805 24.966", "Si -1.895 2.721 26.892", "Si 0.030 4.083 26.888", "Si 0.034 5.444 28.812", "Si 1.959 6.806 28.819", "Si -1.886 2.723 30.746", "Si 0.039 4.084 30.735", "Si -3.807 5.452 32.651", "Si -1.882 6.806 32.673", "Si -1.878 8.170 34.596", "Si -3.802 4.075 34.555", "Si -3.806 5.462 36.470", "Si -1.880 6.888 36.571", "Si -3.816 4.119 38.434", "Ni -1.894 8.180 38.553", "Si -3.820 6.965 38.587", "Ni -3.821 5.501 40.384", "Si -5.748 4.171 40.319", "Si -5.744 6.857 40.415", "Ni -1.900 8.260 42.276", "Si -3.824 6.905 42.245", "Si -3.822 9.593 42.256", "Si 3.893 5.452 32.651", "Si -5.732 6.806 32.673", "Si 1.972 2.726 34.596", "Si -3.802 9.519 34.555", "Si 0.044 0.018 36.470", "Si -5.730 6.888 36.571", "Si -3.816 9.563 38.434", "Ni 1.956 2.736 38.553", "Si 0.030 1.521 38.587", "Ni 0.028 0.057 40.383", "Si 1.951 4.171 40.319", "Si -1.894 1.413 40.415", "Ni 1.950 2.816 42.276", "Si 0.026 1.461 42.245", "Si 0.027 4.149 42.256", "Si 0.043 5.452 32.651", "Si 1.968 6.806 32.673", "Si -1.878 2.726 34.596", "Si 0.047 4.075 34.555", "Si 0.044 5.462 36.470", "Si -1.880 1.443 36.571", "Si 0.034 4.119 38.434", "Ni -1.894 2.736 38.553", "Si 0.030 6.965 38.587", "Ni 0.028 5.501 40.384", "Si -1.898 4.171 40.319", "Si -1.894 6.857 40.415", "Ni -1.900 2.816 42.276", "Si 0.026 6.905 42.245", "Si -3.822 4.149 42.256", "Ni 0.026 5.546 44.134", "Si -1.899 4.193 44.146", "Si -1.896 6.887 44.160", "Ni -1.894 2.823 46.050", "Si 0.030 6.910 46.032", "Si -3.815 4.171 46.030", "Ni 0.039 5.539 47.912", "Si -1.888 4.186 47.941", "Si -1.884 6.889 47.935", "Ni -1.880 2.807 49.835", "Si 0.043 6.892 49.826", "Si -3.804 4.172 49.820", "Ni 0.048 5.527 51.719", "Si -1.877 4.179 51.719", "Si -1.877 6.875 51.719", "Ni -1.876 2.805 53.607", "Si 0.049 6.901 53.607", "Si -3.801 4.153 53.607", "Ni 0.026 0.102 44.134", "Si 1.950 4.193 44.146", "Si -1.896 1.443 44.160", "Ni 1.956 2.823 46.050", "Si 0.030 1.466 46.032", "Si 0.034 4.171 46.030", "Ni 0.039 0.095 47.912", "Si 1.962 4.186 47.941", "Si -1.884 1.445 47.935", "Ni 1.969 2.807 49.835", "Si 0.043 1.447 49.826", "Si 0.045 4.173 49.820", "Ni 0.048 0.083 51.719", "Si 1.972 4.179 51.719", "Si -1.877 1.431 51.719", "Ni 1.974 2.805 53.607", "Si 0.049 1.457 53.607", "Si 0.049 4.153 53.607", "Ni -3.823 5.546 44.134", "Si -5.749 4.193 44.146", "Si -5.745 6.887 44.160", "Ni -1.894 8.267 46.050", "Si -3.820 6.910 46.032", "Si -3.815 9.616 46.030", "Ni -3.811 5.539 47.912", "Si -5.737 4.186 47.941", "Si -5.733 6.889 47.935", "Ni -1.880 8.252 49.835", "Si -3.806 6.892 49.826", "Si -3.804 9.617 49.820", "Ni -3.802 5.527 51.719", "Si -5.727 4.179 51.719", "Si -5.727 6.875 51.719", "Ni -1.876 8.249 53.607", "Si -3.801 6.901 53.607", "Si -3.801 9.598 53.607"], "doped": ["Si -1.930 8.170 7.499", "Si -3.856 4.066 7.498", "Si -3.855 5.438 9.407", "Si -1.930 6.798 9.408", "Si -1.928 8.170 11.327", "Si -3.853 4.086 11.332", "Si -3.852 5.459 13.251", "Si -1.927 6.820 13.254", "Si -1.925 8.191 15.174", "Si -3.850 4.109 15.179", "Si -3.849 5.480 17.100", "Si -1.923 6.841 17.102", "Si 1.919 2.726 7.498", "Si -3.855 9.510 7.499", "Si 3.844 5.438 9.407", "Si -5.780 6.798 9.407", "Si 1.921 2.725 11.327", "Si -3.853 9.531 11.333", "Si 3.847 5.459 13.252", "Si -5.776 6.820 13.255", "Si 1.924 2.747 15.176", "Si -3.850 9.553 15.180", "Si 3.850 5.480 17.102", "Si -5.773 6.841 17.105", "Si -1.930 2.726 7.498", "Si -0.006 4.066 7.498", "Si -0.006 5.438 9.408", "Si 1.919 6.797 9.407", "Si -1.928 2.725 11.327", "Si -0.004 4.086 11.333", "Si -0.002 5.459 13.252", "Si 1.923 6.820 13.255", "Si -1.925 2.747 15.177", "Si 0.000 4.109 15.181", "Si 0.001 5.479 17.102", "Si 1.926 6.841 17.106", "H -1.930 7.302 6.282", "H -3.857 4.933 6.282", "H -5.780 7.303 6.282", "H -3.855 10.377 6.282", "H -1.929 1.858 6.282", "H -0.006 4.934 6.282", "Si -1.922 8.212 19.021", "Si -3.847 4.130 19.028", "Si -3.845 5.501 20.949", "Si -1.920 6.862 20.948", "Si -1.919 8.234 22.865", "Si -3.843 4.151 22.878", "Si -3.841 5.523 24.799", "Si -1.916 6.883 24.788", "Si -1.914 8.257 26.699", "Si -3.839 4.173 26.728", "Si -3.837 5.548 28.648", "Si -1.910 6.903 28.614", "Si -1.908 8.286 30.512", "Si -3.833 4.200 30.578", "Si 1.927 2.768 19.027", "Si -3.847 9.574 19.030", "Si 3.853 5.501 20.952", "Si -5.770 6.862 20.956", "Si 1.931 2.788 22.879", "Si -3.844 9.595 22.880", "Si 3.856 5.521 24.803", "Si -5.767 6.882 24.810", "Si 1.933 2.807 26.734", "Si -3.842 9.615 26.731", "Si 3.857 5.540 28.655", "Si -5.766 6.902 28.666", "Si 1.936 2.820 30.597", "Si -3.845 9.634 30.583", "Si -1.922 2.768 19.028", "Si 0.003 4.129 19.032", "Si 0.005 5.500 20.954", "Si 1.929 6.863 20.958", "Si -1.919 2.789 22.881", "Si 0.007 4.150 22.884", "Si 0.008 5.521 24.807", "Si 1.932 6.884 24.812", "Si -1.916 2.810 26.738", "Si 0.010 4.171 26.740", "Si 0.014 5.540 28.666", "Si 1.935 6.907 28.672", "Si -1.915 2.836 30.599", "Si 0.018 4.190 30.605", "Si -3.824 5.575 32.502", "Si -1.893 6.903 32.394", "Si -1.904 8.459 34.112", "Si -3.790 4.238 34.443", "Si -4.073 5.431 36.497", "Te -1.916 6.999 36.218", "Si -3.826 4.078 38.431", "Ni -1.922 8.171 38.543", "Si -3.873 6.894 38.627", "Ni -3.843 5.429 40.409", "Si -5.774 4.130 40.316", "Si -5.750 6.828 40.393", "Ni -1.916 8.201 42.255", "Si -3.833 6.849 42.256", "Si -3.827 9.553 42.240", "Si 3.843 5.578 32.496", "Si -5.764 6.910 32.532", "Si 1.930 2.800 34.476", "Si -3.883 9.662 34.409", "Si 0.031 0.083 36.394", "Si -5.821 7.004 36.494", "Si -3.838 9.567 38.382", "Ni 1.936 2.736 38.527", "Si 0.022 1.497 38.584", "Ni 0.019 0.036 40.369", "Si 1.952 4.135 40.326", "Si -1.902 1.397 40.399", "Ni 1.953 2.765 42.267", "Si 0.023 1.424 42.245", "Si 0.027 4.103 42.265", "Si 0.030 5.553 32.538", "Si 1.932 6.944 32.541", "Si -1.897 2.823 34.506", "Si 0.026 4.193 34.481", "Si 0.249 5.442 36.504", "Si -1.829 1.557 36.507", "Si 0.024 4.101 38.445", "Ni -1.884 2.745 38.532", "Si 0.053 6.913 38.628", "Ni 0.034 5.459 40.413", "Si -1.895 4.134 40.346", "Si -1.913 6.801 40.386", "Ni -1.903 2.765 42.285", "Si 0.019 6.865 42.261", "Si -3.834 4.091 42.269", "Ni 0.024 5.500 44.146", "Si -1.902 4.152 44.150", "Si -1.902 6.841 44.157", "Ni -1.891 2.786 46.050", "Si 0.031 6.878 46.031", "Si -3.814 4.133 46.038", "Ni 0.041 5.518 47.914", "Si -1.887 4.164 47.937", "Si -1.884 6.867 47.939", "Ni -1.877 2.799 49.834", "Si 0.045 6.881 49.823", "Si -3.803 4.162 49.825", "Ni 0.048 5.527 51.719", "Si -1.877 4.179 51.719", "Si -1.877 6.875 51.719", "Ni -1.876 2.805 53.607", "Si 0.049 6.901 53.607", "Si -3.801 4.153 53.607", "Ni 0.028 0.057 44.127", "Si 1.950 4.151 44.140", "Si -1.899 1.397 44.164", "Ni 1.957 2.791 46.044", "Si 0.030 1.432 46.025", "Si 0.034 4.137 46.039", "Ni 0.040 0.071 47.907", "Si 1.962 4.164 47.934", "Si -1.882 1.421 47.940", "Ni 1.970 2.800 49.833", "Si 0.045 1.435 49.820", "Si 0.047 4.162 49.825", "Ni 0.048 0.083 51.719", "Si 1.972 4.179 51.719", "Si -1.877 1.431 51.719", "Ni 1.974 2.805 53.607", "Si 0.049 1.457 53.607", "Si 0.049 4.153 53.607", "Ni -3.828 5.493 44.147", "Si -5.754 4.146 44.135", "Si -5.742 6.843 44.157", "Ni -1.893 8.231 46.041", "Si -3.822 6.876 46.031", "Si -3.813 9.581 46.028", "Ni -3.810 5.515 47.913", "Si -5.738 4.162 47.933", "Si -5.731 6.867 47.937", "Ni -1.879 8.244 49.834", "Si -3.806 6.880 49.823", "Si -3.803 9.606 49.823", "Ni -3.802 5.527 51.719", "Si -5.727 4.179 51.719", "Si -5.727 6.875 51.719", "Ni -1.876 8.249 53.607", "Si -3.801 6.901 53.607", "Si -3.801 9.598 53.607"]}, "notes_on_the_results": {"warnings": ["On some of the other sites r²SCAN's Fermi level reaches a band edge, which limits their shifts."]}, "run_times": ["r²SCAN relaxation in our DFT code, 22 runs (183 atoms): 166 to 503 s each on 16 vCPUs (AMD EPYC).", "search of the dopant's sites with the learned potential PET-MAD (183 atoms): 499 s on 16 vCPUs (Intel Xeon).", "r²SCAN single point in our DFT code, 25 runs (183 atoms): 142 to 571 s each on 16 vCPUs (AMD EPYC).", "HSE06 single point in our DFT code, 12 runs (183 atoms): 307 to 524 s each on 32 vCPUs (AMD EPYC).", "r²SCAN relaxation in our DFT code, 5 runs (366 atoms): 145 to 368 s each on 32 vCPUs (AMD EPYC).", "r²SCAN single point in our DFT code, 4 runs (366 atoms): 187 to 511 s each on 32 vCPUs (AMD EPYC).", "r²SCAN band edges of a bulk crystal in our DFT code, 2 runs (2 atoms): 5 s each on 16 vCPUs (AMD EPYC).", "HSE06 band edges of a bulk crystal in our DFT code (2 atoms): 7 s on 16 vCPUs (AMD EPYC)."]}